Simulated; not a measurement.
{"formula": "WSe2", "space_group": "P6_3/mmc", "property": "point defect", "of": {"defect": "In on W's site"}, "method": {"name": "DD-RSH-CAM supercell at one k-point, with the atoms relaxed from where r²SCAN+rVV10 left them after a search in PBEsol, and corrected for its size, with r²SCAN+rVV10's changes of energy in a larger supercell of 114 atoms", "program": "VASP 6.6.1, with our DFT code for the band gap and the permittivities, and pydefect 0.10.1 for the correction", "known_error": "This sort of defect wasn't checked systematically, but donors' levels deeper than 0.1 eV were 0.4 eV from measured ones on average, and anion vacancies' 0.2 eV; those tests had no larger supercell and no relaxation in the hybrid. This method failed a later check on impurities of many sorts, though it would have passed without the cases in Ge. It missed 6 of 24 measured levels, and we allowed at most a fifth. With each missed one put at a band edge, it was off by 19% of the gap on average, and a guess of mid-gap by 28%. That leaves out 82 more, which it hadn't settled or hadn't been run for. Of the 17 in hosts other than Ge it missed 3, and was off by 14%, against that guess's 25%."}, "notes": ["Charges from +1 to −1 were calculated, in a supercell of 54 atoms whose images lie 9.9 Å apart. There, at one mean-value k-point, away from Γ, VASP relaxed twelve defect structures with PBEsol, and then, with r²SCAN+rVV10, the best at each charge that the defect held. A relaxation stops, often at its first step in the second functional, once it is predicted to gain under 4 meV more in the first or 8 meV in the second, and that gain is counted. One that runs out of steps may have up to 50 meV left. The size correction (after Kumagai and Oba) uses a static permittivity of 6.4 to 14.6 by axis.", "No charge more negative than −1 was calculated, though it may reach one, so a level may be missing. This In has three valence electrons fewer than the W that it replaces, so the defect could take electrons as far as a charge of −3, and may well have further acceptor levels. Each charge's spin was chosen at a k-point that splits degenerate levels, and in PBEsol unless another came close there, so a higher one may be the true one. Only the nearest neighbours are listed, so longer bonds may be left out.", "The remaining notes are on the crystal's structure and ground state.", "The gap in r²SCAN+rVV10 is typically 20 to 30% too narrow, by our tests."], "caution": "Some of these results are doubtful; see the notes after them.", "structure": {"cell": {"a": 3.3, "c": 13.149}, "sites": [["W", "2c", "1/3", "2/3", 0.25], ["Se", "4f", "1/3", "2/3", 0.6233]], "relaxed_in": "r²SCAN+rVV10", "starting_structure": "a measured one from the Crystallography Open Database"}, "values": {"host_band_gap_eV": 1.52, "stable_charges": [0, -1], "further_charges_may_be_stable": true, "transition_levels": [{"charges": "0/-1", "above_valence_band_eV": 0.67, "below_conduction_band_eV": 0.85}], "capture_of_a_carrier": {"charge_before": 0, "captures": "electron", "zero_phonon_line_eV": 0.85, "relaxation_energy_eV": 0.09, "mean_phonon_energy_meV": 17, "huang_rhys_factor": 5.1, "classical_barrier_to_nonradiative_capture_eV": 1.64, "emission_peak_if_radiative_eV": 0.76, "emission_width_at_300_K_eV": 0.16}}, "ground_state": {"method": "r²SCAN+rVV10", "program": "our DFT code", "energy_above_hull_meV_per_atom": 0, "magnetic_order": "none"}, "notes_on_the_results": {"notes": ["VASP then relaxed the perfect cell and three of the defect's structures in DD-RSH-CAM, on the same lattice but without dispersion forces. The perfect cell's atoms moved by up to 0.02 Å, which gained 0.21 eV, and the defect's structures were given the same moves beforehand. The valence-band top is the perfect cell's highest level, moved by r²SCAN's step from its k-point to the true top. The gap of 1.52 eV is DD-RSH-CAM's by our DFT code on r²SCAN's structure, plus the 0.02 eV by which relaxing widened it at the cell's k-point. These values leave out spin–orbit coupling, which narrows the ground state's gap by 0.08 eV. DD-RSH-CAM's share of exact exchange falls from 100% at short range to 8% at long range, which is the inverse of the crystal's electronic permittivity, and is half way between at 0.4 Å. Where a band edge is made of d levels whose shell isn't full, DD-RSH-CAM's gap can be far too wide: by 1 to 3 eV in the monoxides from MnO to NiO (Liu et al., 2020, J. Phys.: Condens. Matter 32, 015502). In our tests it is 0.7 eV too wide in TiO₂, whose shell is empty, and in LiCoO₂, whose cobalt has no moment, it is 6.5 eV where HSE06 gives 4.2.", "With r²SCAN+rVV10, VASP also relaxed the states that are stable or nearly so in a larger supercell, of 114 atoms whose images lie 14.4 Å apart, and corrected them likewise. That changed their energies by +0.15 eV at +1, −0.05 eV at 0 and −0.05 eV at −1. DD-RSH-CAM wasn't run in that cell, and its energies at those charges are given the same changes.", "As the Fermi level rises through the gap, the defect's charge goes from 0 to −1. (0/−1) lies 0.67 eV above the valence-band top and 0.85 eV below the conduction-band bottom. No positive state was found to be stable in the gap (though the crossing (+1/0) lies only 0.17 eV inside the valence band).", "Counting from the valence-band top, the study from r²SCAN+rVV10's energies, in HSE06's gap of 1.5 eV, has (0/−1) at 0.62 eV. That puts (0/−1) 0.88 eV below HSE06's conduction-band bottom.", "At a charge of −1, with two unpaired electrons and 72% of the atoms' spin on four W, it has 6 Se at 2.66 Å, where W had 6 Se at 2.51 Å. At a charge of 0, with one unpaired electron and 67% of the atoms' spin on two W, it has 6 Se at 2.65 to 2.69 Å, where W had 6 Se at 2.51 Å.", "The defect's own relaxation in DD-RSH-CAM gained 0.02 eV at +1, 0.01 eV at 0 and 0.01 eV at −1.", "At a charge of 0 the defect can capture an electron from the conduction-band bottom, which frees 0.85 eV. The atoms then move, by 1.8 amu^½ Å in mass-weighted distance, and give 0.09 eV to phonons, so the emission peaks at 0.76 eV. By the forces that set off that motion, the phonons' mean energy is 17 meV, and so the Huang–Rhys factor is 5.1. That makes the band 0.09 eV wide at half its height in the cold, and 0.16 eV at 300 K. The two states' parabolas cross 1.6 eV up, which is the classical barrier to capture without light. Any error in DD-RSH-CAM's gap passes into these energies. Stiff modes rule the phonons' mean energy, so the Huang–Rhys factor is a lower bound. This hybrid's light wasn't checked against measurement.", "In r²SCAN another spin lay about as low at a charge of −1. The hybrid wasn't run with that spin, so such a charge may be more stable than it seems here.", "The functionals r²SCAN+rVV10, HSE06 and DD-RSH-CAM agree that this defect can turn negative (an acceptor level), and that it is stable at a charge of 0 and −1. A level counts here however deep it is, and needn't dope the crystal. Further charges may be stable in each. The one level that can be compared is (0/−1): r²SCAN+rVV10, HSE06 and DD-RSH-CAM put it 41%, 43% and 44% of the way up their gaps, and differ by 3% of the gap. These results aren't independent: each hybrid starts from r²SCAN+rVV10's structures and spins and tries no other charge, and r²SCAN+rVV10 takes HSE06's band edges.", "Across a series of dopants on W's site in this crystal, r²SCAN+rVV10, HSE06 and DD-RSH-CAM mostly agree on the trend of the levels that all three give as values. Among 15 dopants, 109 pairs of those levels have the same charges and lie at least 5% of the gap apart in some functional, and all three put 108 of these pairs in the same order. That leaves out any level that one of them doesn't settle, on which they may agree less. On whether a dopant can turn positive, negative, both or neither anywhere in the gap, they agree for 13 of the 15 whose stable charges all three give."]}, "run_times": {"this_property": ["Our DFT code, r²SCAN DFPT permittivity and Born charges with their ground state (6 atoms, 128 k-points, further k-points of its own for the field's response): 41 s on 4 vCPUs (Intel Xeon).", "Our DFT code, RPA@r²SCAN dielectric matrix at one q-point with its ground state (6 atoms, 9 k-points, 1,113 empty bands, 150 eV screening cutoff): 21 s on 16 vCPUs (Intel Xeon).", "Our DFT code, DD-RSH-CAM single point (6 atoms, 128 k-points): 33 s on 16 vCPUs (Intel Xeon).", "Our DFT code, DD-RSH-CAM's screened stand-in single point with band energies (6 atoms, 128 k-points, bands at 3 k-points): 23 s on 16 vCPUs (AMD EPYC).", "Our DFT code, r²SCAN single point, 2 runs (6 atoms): 4 s (363 k-points) and 6 s (98 k-points) on 4 vCPUs.", "Our DFT code, r²SCAN single point with band energies, 3 runs (6 atoms): from 4 s (98 k-points, bands at 27 k-points) to 15 s (243 k-points, bands at 4 k-points) on 4 vCPUs, summing to 28 s.", "Our DFT code, HSE06 single point with band energies (6 atoms, 128 k-points, bands at 3 k-points): 21 s on 16 vCPUs (AMD EPYC).", "Our DFT code, r²SCAN DFPT Γ-point phonons, permittivity and Born charges with their ground state (6 atoms, 128 k-points, further k-points of its own for the field's response): 44 s on 4 vCPUs (AMD EPYC 9R45).", "pydefect, finite-size charge corrections, 18 runs: 1 to 3 s each on 4 vCPUs (AMD EPYC), summing to 41 s.", "Its runs, timed or not, include those on the perfect crystal, and the semilocal search for the defect's structures."]}}